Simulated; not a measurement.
{"formula": "V4AuSiC2", "space_group": "P-6m2", "property": "relaxed structure and formation energy", "method": {"name": "r²SCAN", "program": "dft", "known_error": "On alloys and other crystals with few anions or none in our tests, it missed measured formation enthalpies by 0.05 eV per atom and volumes by 1.5% on average. Its competing phases and elements may have used any of our builds. Put on one zero, their energies agreed within 0.13 meV per atom in nine of ten, but about one magnetic run in fifty ended in another state."}, "notes": ["A learned potential took the relaxation's first steps, and DFT finished it. No distortion of lower symmetry was looked for, except any that an order of spins or orbitals brings, so the crystal may be unstable against one.", "The values with spin–orbit coupling rest on a further run, with no atom moved. All the others leave it out.", "The hull is built from a list of measured and predicted phases of these elements, in the same method. Most of those were relaxed by a learned potential and then loosely by DFT, which in a few left the potential's cell as it was.", "In our tests the cohesive energies of 22 transition metals missed by 0.4 eV per atom on average, and a compound carries its elements' errors in proportion.", "The states at the Fermi level are averaged over about 0.1 eV.", "A label such as V1 counts that element's sites, in the structure's order.", "Our list of phases has no other structure of this formula, so none was compared."], "values": {"formation_energy_eV_per_atom": -0.502, "energy_above_hull_meV_per_atom": 83, "cohesive_energy_eV_per_atom": 5.75, "band_gap_eV": 0.0, "states_at_fermi_level_per_eV_per_atom": 0.6, "unenhanced_sommerfeld_coefficient_mJ_per_K2_per_mol_of_atoms": 1.41, "density_g_per_cm3": 7.95, "volume_Å3_per_atom": 11.82, "magnetic_order": "none", "formation_energy_with_spin_orbit_eV_per_atom": -0.509, "band_gap_with_spin_orbit_eV": 0.0, "states_at_fermi_level_with_spin_orbit_per_eV_per_atom": 0.59, "dimensions_of_bonding": 3, "is_polar": false, "nearest_neighbours_Å": {"V–C": 1.99, "V–Si": 2.55, "V–Au": 2.81}, "neighbours": {"V1": "3 C at 2.03 Å, 3 Si at 2.55 Å and 9 V (3 at 2.74 and 6 at 2.95 Å)", "V2": "3 C at 1.99 Å, 9 V (3 at 2.74 and 6 at 2.95 Å) and 3 Au at 2.81 Å", "Au": "6 V at 2.81 Å and 6 Au at 2.95 Å [anticuboctahedron]", "Si": "6 V at 2.55 Å and 6 Si at 2.95 Å [distorted anticuboctahedron]", "C": "6 V (3 at 1.99 and 3 at 2.03 Å) [CV₆ octahedron, angles 86 to 95°]"}, "lowest_mixture_of_other_formulas": [{"formula": "V6C5", "space_group": "P3_112", "share_of_atoms": 0.504, "formation_energy_eV_per_atom": -0.662, "structure_is_from": "the Materials Project"}, {"formula": "V10Si6C", "space_group": "P-31m", "share_of_atoms": 0.354, "formation_energy_eV_per_atom": -0.683, "structure_is_by_analogy": true}, {"formula": "Au", "share_of_atoms": 0.075}, {"formula": "VAu3", "space_group": "P4/mmm", "share_of_atoms": 0.067, "formation_energy_eV_per_atom": -0.134, "structure_is_from": "Alexandria"}], "energy_above_that_mixture_meV_per_atom": 83}, "structure": {"cell": {"a": 2.946, "c": 12.585}, "sites": [["V", "2g", 0, 0, 0.3493], ["V", "2h", "1/3", "2/3", 0.1781], ["Au", "1a", 0, 0, 0], ["Si", "1d", "1/3", "2/3", 0.5], ["C", "2i", "2/3", "1/3", 0.2607]], "relaxed_in": "r²SCAN", "before_relaxation": {"source": "a calculated one from the Open Quantum Materials Database", "space_group": "P-6m2", "cell": {"a": 2.953, "c": 12.691}, "sites": [["V", "2g", 0, 0, 0.3492], ["V", "2h", "1/3", "2/3", 0.1788], ["Au", "1a", 0, 0, 0], ["Si", "1d", "1/3", "2/3", 0.5], ["C", "2i", "2/3", "1/3", 0.2614]]}}, "notes_on_the_results": {"notes": ["Through its 3 C, each V shares edges with 3 V, and corners with 9 V (V–C–V 93 to 178°). That count leaves out Au and Si.", "The formation energy is relative to bcc V, fcc Au, diamond Si and graphite.", "No lower state came from starting with parallel or opposed spins."]}, "run_times": {"relaxation_and_ground_state": ["The learned potential PET-OMat, first guess at the structure, which DFT may not use (8 atoms): 10 s on 4 vCPUs (AMD EPYC).", "r²SCAN single point, 12 runs: from 7 s (8 atoms, 576 k-points, light settings) to 28 s (16 atoms, 288 k-points, spin-polarised, light settings) on 4 vCPUs (AMD EPYC), summing to 2.6 min.", "r²SCAN single point, 4 runs (16 atoms, spin-polarised, light settings): from 17 s to 22 s (both of those: 288 k-points) on 16 vCPUs (AMD EPYC), summing to 78 s.", "r²SCAN relaxation (8 atoms, 507 k-points, 5 steps): 11 s on 4 vCPUs (AMD EPYC).", "r²SCAN relaxation (8 atoms, 1,156 k-points, 4 steps): 9 s on 16 vCPUs (AMD EPYC).", "r²SCAN single point with band energies (8 atoms, 676 k-points, bands at 216 k-points): 13 s on 4 vCPUs (AMD EPYC).", "r²SCAN single point with density of states (8 atoms, 300 k-points, 2,400-point k-mesh for the density of states): 12 s on 4 vCPUs (AMD EPYC).", "r²SCAN+SOC single point with density of states (8 atoms, 300 k-points, 2,400-point k-mesh for the density of states): 24 s on 16 vCPUs (AMD EPYC).", "Together these used 43 vCPU-minutes."]}}